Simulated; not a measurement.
{"material": "amorphous SiO₂/largely crystalline HfO₂ with an oxide layer of 75% Mo and 25% La", "family": "dipole layers between amorphous silica and largely crystalline hafnia", "design": {"dopant": "Mo", "codopant": "La", "share": 25}, "added_cations_1e14_per_cm2": {"La": 1.81, "Mo": 5.44}, "method": "Learned potentials made this structure. NEP89 quenched the two films, and PET-MAD relaxed them, and then, with every mass set to 25 u, melted the middle of the stack at 5000 K, held it at 3200 K for 4.5 ps, cooled it to 1400 K in 9 ps and then to 100 K, and relaxed it. r²SCAN at 500 eV (PAW, Γ point, dipole correction) then relaxed it for up to 12 steps, towards 0.12 eV/Å. Atoms tagged 0 stayed where the potentials put them, and those tagged 2 moved as one body. The undoped stacks' and crystalline oxides' values were calculated beforehand in the DFT code, with the same PAW files. A threshold shift is the vacuum step of a blank, which is the same stack with a layer of HfO₂, less this stack's.", "check_against_measurements": "This method missed its check: for six elements, differences between mean shifts were 0.32 V off, where 0.25 was allowed and predicting no change gives 0.44. That supports a large change's direction, and not its size. The other quantities are unchecked. No measured shift was compared for Mo.", "limits": "There is no silicon channel, gate metal or fixed charge, and the layer was put at the interface by hand. The potentials have no explicit long-range electrostatics. PET-MAD's energies favour large dipoles more than r²SCAN's do, so it probably exaggerates differences between layers. The slab's free faces can set its gap. The melt's height is fixed by an assumed volume for each oxide, which the added thickness mostly repeats.", "note": "This is one small glass. Its step scatters from glass to glass by 0.6 to 1.2 V, depending on the layer, so only the mean of many is a prediction. A state's shares are as the DFT code divides it among the atoms, and another division would give other shares.", "zero_of_the_shifts": "The blank only adds HfO₂ to HfO₂, which should shift nothing, yet its vacuum step lies 0.26 ± 0.05 V from that of the stack with no layer, for an unknown cause. So the zero of these shifts is unsure by about that much, and those from the blank were mostly more negative than the measured ones.", "threshold_shift_of_all_cells_V": {"mean": -0.326, "standard_error": 0.084, "cells": 125, "mean_from_the_stack_with_no_layer": -0.053}, "r2SCAN": {"vacuum_step_hafnia_less_silica_eV": -0.364, "slab_gap_eV": 2.433, "highest_filled_state_shares": {"O": 0.95, "Si": 0.0, "Hf": 0.05, "Mo": 0.0, "La": 0.0}, "lowest_empty_state_shares": {"O": 0.39, "Si": 0.02, "Hf": 0.0, "Mo": 0.56, "La": 0.03}, "threshold_shift_V": -1.276, "largest_force_left_eV_per_angstrom": 0.058, "dopants": {"La": {"effective_coordination_number": 6.12, "oxygen_bond_angstrom": 2.489, "share_of_its_oxygens_on_Si": 0.36, "share_of_its_oxygens_on_Hf": 0.0}, "Mo": {"effective_coordination_number": 3.95, "oxygen_bond_angstrom": 1.786, "share_of_its_oxygens_on_Si": 0.24, "share_of_its_oxygens_on_Hf": 0.32}}, "Si_O_Si_bridges": 44, "oxygens_on_one_Si": 8, "O_O_bonds": 0}, "HSE06_on_that_structure": {"vacuum_step_hafnia_less_silica_eV": -0.427, "slab_gap_eV": 3.541}, "structure_from_the_learned_potentials": {"cell_angstrom": [10.5, 10.5, 30.0], "elements": "O O Si O Si O Si O O O O Si O Si O O Si O O O O O O Si O O O O Si O O O Si Si Si O O Si O O Si O Si O O Si Si O O Si O Si Si O Si Si O O O O O O O O O O O Si O O Si Si O O Hf Hf O O O Hf Hf O O O O Hf Hf O Hf O Hf Hf O O O O O O O Hf Hf O O O O O O O O O Hf Hf O O O Hf Hf O O Hf O Hf O O O O Hf O Hf Hf O Hf Hf O O O O O Hf O Hf O O O O O O Mo Mo O O La O Mo O Mo O Mo O O La O O O O O O O Mo O O O O", "tags": "00001100111011010101000000110000100001011011001110101111010001100100101011122122111212212221211121221111211112211212122221222111222112221212122111111111111111111111111111111", "positions_angstrom": [[2.664, 7.051, 7.252], [5.564, 3.476, 7.723], [6.219, 0.589, 6.753], [2.446, 10.055, 8.663], [4.17, 4.303, 11.513], [8.242, 10.449, 10.023], [6.163, 3.412, 6.223], [1.375, 8.033, 5.219], [2.765, 1.272, 13.524], [6.665, 6.493, 9.761], [0.094, 7.306, 11.978], [8.824, 4.387, 7.041], [4.846, 5.78, 11.572], [2.954, 10.142, 13.269], [7.292, 1.156, 7.865], [0.767, 5.468, 10.195], [5.41, 6.345, 5.729], [4.081, 7.162, 9.562], [6.736, 7.254, 5.42], [0.28, 10.226, 9.901], [0.376, 8.959, 7.47], [8.032, 5.595, 7.721], [9.531, 3.603, 8.281], [0.558, 3.048, 8.303], [3.46, 4.846, 8.302], [6.916, 9.828, 6.019], [7.44, 2.439, 10.35], [5.726, 0.366, 10.105], [0.179, 8.973, 5.872], [4.008, 6.889, 5.035], [3.392, 2.081, 8.323], [5.607, 4.732, 5.405], [1.083, 4.112, 11.013], [7.649, 8.38, 6.211], [3.836, 6.4, 8.179], [9.908, 4.815, 5.9], [5.872, 1.86, 5.756], [0.069, 8.663, 12.934], [5.21, 6.528, 7.328], [1.25, 7.903, 9.68], [9.599, 0.162, 10.855], [7.77, 8.082, 7.821], [5.348, 6.966, 10.566], [9.216, 7.032, 9.717], [9.162, 8.438, 5.573], [3.307, 0.58, 7.701], [7.909, 6.801, 8.784], [8.08, 4.806, 11.935], [4.76, 3.466, 12.789], [0.934, 4.253, 5.795], [2.549, 4.279, 11.696], [4.21, 3.451, 8.587], [7.125, 1.009, 9.528], [1.55, 9.338, 13.064], [1.075, 9.285, 8.875], [5.493, 9.968, 11.49], [0.987, 2.714, 5.173], [4.583, 3.508, 10.172], [1.383, 4.032, 7.324], [1.86, 5.415, 5.161], [4.829, 0.07, 7.449], [1.124, 3.001, 9.815], [9.761, 1.682, 11.312], [2.594, 0.757, 6.246], [7.766, 3.491, 6.241], [6.517, 10.475, 12.597], [0.278, 0.039, 5.366], [2.464, 6.873, 5.632], [5.702, 8.366, 11.252], [0.528, 1.597, 7.555], [0.181, 6.935, 10.376], [1.073, 1.298, 6.025], [7.506, 6.913, 21.021], [4.849, 5.217, 19.381], [8.72, 5.211, 20.763], [2.395, 8.714, 24.544], [0.924, 8.717, 23.151], [4.176, 7.838, 16.62], [8.895, 8.725, 22.943], [2.396, 1.712, 24.544], [8.534, 8.75, 20.834], [7.427, 10.466, 21.086], [0.793, 6.785, 17.44], [1.249, 10.466, 24.965], [9.998, 10.464, 21.302], [2.396, 5.21, 24.542], [10.312, 3.464, 23.428], [2.247, 10.466, 21.111], [7.649, 5.216, 24.528], [3.694, 6.963, 24.914], [5.058, 6.965, 23.438], [3.354, 1.731, 20.79], [3.692, 10.463, 24.919], [9.9, 8.765, 19.349], [1.93, 8.795, 19.287], [2.282, 6.759, 20.671], [8.895, 1.715, 22.946], [7.168, 8.756, 19.278], [0.927, 5.213, 23.145], [5.056, 10.464, 23.441], [3.565, 5.198, 20.895], [7.498, 3.519, 21.01], [4.711, 8.631, 19.392], [2.263, 3.654, 20.718], [3.641, 8.718, 22.958], [6.436, 8.898, 15.221], [10.273, 5.226, 19.285], [4.691, 1.794, 19.329], [4.793, 3.438, 21.309], [6.171, 8.716, 23.145], [5.06, 3.464, 23.438], [0.666, 3.25, 19.475], [10.039, 3.444, 21.222], [6.173, 1.713, 23.152], [9.856, 1.617, 19.332], [10.314, 6.965, 23.427], [3.352, 8.706, 20.806], [8.946, 6.968, 24.896], [6.503, 10.462, 24.963], [7.648, 8.716, 24.53], [8.899, 5.217, 22.943], [6.044, 7.023, 19.59], [1.248, 3.465, 24.965], [8.944, 10.467, 24.907], [3.645, 1.711, 22.958], [4.753, 10.476, 21.222], [0.759, 10.448, 19.644], [10.056, 1.338, 15.093], [7.65, 1.714, 24.534], [10.31, 10.467, 23.431], [3.693, 3.46, 24.914], [5.948, 10.469, 19.517], [8.519, 1.684, 20.843], [6.173, 5.216, 23.144], [6.504, 3.468, 24.959], [1.251, 6.962, 24.959], [4.784, 6.971, 21.331], [8.944, 3.466, 24.899], [0.662, 7.197, 19.512], [3.645, 5.211, 22.958], [6.048, 3.414, 19.542], [0.927, 1.716, 23.149], [6.505, 6.966, 24.958], [7.153, 1.682, 19.287], [1.746, 4.298, 17.854], [5.441, 1.502, 14.83], [7.994, 2.495, 13.25], [0.426, 5.107, 16.987], [4.887, 9.237, 16.027], [6.285, 6.715, 17.432], [9.007, 5.526, 16.715], [7.864, 0.109, 14.35], [6.286, 3.786, 17.352], [9.833, 1.387, 16.824], [9.582, 9.782, 12.243], [8.532, 3.115, 11.748], [10.392, 3.932, 12.107], [7.128, 5.276, 16.914], [0.635, 5.041, 15.242], [10.035, 6.965, 21.252], [9.167, 5.857, 14.066], [0.452, 0.176, 17.461], [10.095, 3.19, 17.357], [3.661, 9.679, 14.644], [5.277, 10.307, 17.384], [7.066, 5.355, 15.127], [9.751, 8.137, 14.21], [3.916, 10.055, 11.97], [4.123, 2.393, 14.169], [8.205, 0.749, 16.813], [3.448, 3.338, 15.376], [1.9, 1.641, 19.302], [7.47, 5.205, 19.096]]}, "structure_after_r2SCAN": {"cell_angstrom": [10.5, 10.5, 30.0], "elements": "O O Si O Si O Si O O O O Si O Si O O Si O O O O O O Si O O O O Si O O O Si Si Si O O Si O O Si O Si O O Si Si O O Si O Si Si O Si Si O O O O O O O O O O O Si O O Si Si O O Hf Hf O O O Hf Hf O O O O Hf Hf O Hf O Hf Hf O O O O O O O Hf Hf O O O O O O O O O Hf Hf O O O Hf Hf O O Hf O Hf O O O O Hf O Hf Hf O Hf Hf O O O O O Hf O Hf O O O O O O Mo Mo O O La O Mo O Mo O Mo O O La O O O O O O O Mo O O O O", "tags": "00001100111011010101000000110000100001011011001110101111010001100100101011122122111212212221211121221111211112211212122221222111222112221212122111111111111111111111111111111", "positions_angstrom": [[2.664, 7.051, 7.252], [5.564, 3.476, 7.723], [6.219, 0.589, 6.753], [2.446, 10.055, 8.663], [4.207, 4.243, 11.525], [8.222, 10.367, 9.961], [6.163, 3.412, 6.223], [1.375, 8.033, 5.219], [2.854, 1.178, 13.664], [6.691, 6.532, 9.785], [0.142, 7.315, 11.903], [8.824, 4.387, 7.041], [4.872, 5.726, 11.571], [2.942, 10.097, 13.186], [7.292, 1.156, 7.865], [0.788, 5.417, 10.214], [5.41, 6.345, 5.729], [4.09, 7.138, 9.567], [6.736, 7.254, 5.42], [0.276, 10.089, 9.922], [0.376, 8.959, 7.47], [8.032, 5.595, 7.721], [9.531, 3.603, 8.281], [0.558, 3.048, 8.303], [3.46, 4.846, 8.302], [6.916, 9.828, 6.019], [7.385, 2.347, 10.334], [5.688, 0.274, 9.999], [0.179, 8.973, 5.872], [4.008, 6.889, 5.035], [3.392, 2.081, 8.323], [5.607, 4.732, 5.405], [1.119, 4.057, 11.024], [7.649, 8.38, 6.211], [3.836, 6.4, 8.179], [9.908, 4.815, 5.9], [5.872, 1.86, 5.756], [0.053, 8.655, 12.883], [5.21, 6.528, 7.328], [1.322, 7.816, 9.593], [9.568, 0.094, 10.803], [7.77, 8.082, 7.821], [5.345, 6.939, 10.588], [9.268, 7.009, 9.663], [9.162, 8.438, 5.573], [3.307, 0.58, 7.701], [7.923, 6.803, 8.786], [8.147, 4.724, 11.767], [4.816, 3.364, 12.755], [0.934, 4.253, 5.795], [2.585, 4.224, 11.702], [4.21, 3.451, 8.587], [7.099, 0.939, 9.508], [1.499, 9.387, 12.967], [1.107, 9.232, 8.866], [5.408, 9.957, 11.418], [0.987, 2.714, 5.173], [4.6, 3.482, 10.159], [1.383, 4.032, 7.324], [1.86, 5.415, 5.161], [4.829, 0.07, 7.449], [1.155, 2.978, 9.797], [9.773, 1.633, 11.163], [2.594, 0.757, 6.246], [7.766, 3.491, 6.241], [6.418, 10.53, 12.493], [0.278, 0.039, 5.366], [2.464, 6.873, 5.632], [5.621, 8.34, 11.3], [0.528, 1.597, 7.555], [0.232, 6.897, 10.323], [1.073, 1.298, 6.025], [7.688, 6.486, 20.524], [5.052, 4.799, 18.886], [8.906, 4.79, 20.27], [2.551, 8.289, 24.045], [1.08, 8.292, 22.652], [4.276, 7.296, 16.194], [9.051, 8.3, 22.444], [2.552, 1.287, 24.044], [8.722, 8.329, 20.337], [7.612, 10.047, 20.593], [0.965, 6.444, 16.972], [1.405, 10.041, 24.466], [10.173, 10.061, 20.799], [2.552, 4.785, 24.042], [10.468, 3.039, 22.929], [2.43, 10.05, 20.622], [7.805, 4.791, 24.029], [3.85, 6.538, 24.415], [5.214, 6.54, 22.939], [3.546, 1.312, 20.293], [3.848, 10.038, 24.42], [10.098, 8.356, 18.862], [2.126, 8.376, 18.808], [2.468, 6.327, 20.174], [9.051, 1.29, 22.447], [7.363, 8.336, 18.788], [1.083, 4.788, 22.646], [5.212, 10.04, 22.942], [3.755, 4.776, 20.398], [7.677, 3.107, 20.514], [4.903, 8.208, 18.92], [2.453, 3.232, 20.242], [3.797, 8.294, 22.459], [6.459, 8.436, 14.704], [10.465, 4.814, 18.796], [4.882, 1.364, 18.826], [4.974, 3.014, 20.8], [6.327, 8.291, 22.646], [5.216, 3.039, 22.939], [0.881, 2.847, 18.996], [10.215, 3.01, 20.714], [6.329, 1.288, 22.652], [10.054, 1.199, 18.799], [10.47, 6.54, 22.928], [3.536, 8.28, 20.321], [9.102, 6.543, 24.397], [6.659, 10.038, 24.464], [7.804, 8.291, 24.031], [9.055, 4.792, 22.444], [6.228, 6.608, 19.109], [1.404, 3.04, 24.466], [9.1, 10.042, 24.408], [3.801, 1.286, 22.458], [4.93, 10.057, 20.729], [0.964, 10.029, 19.164], [10.12, 0.911, 14.689], [7.806, 1.289, 24.035], [10.466, 10.042, 22.932], [3.849, 3.035, 24.415], [6.148, 10.047, 19.048], [8.713, 1.268, 20.341], [6.329, 4.791, 22.645], [6.66, 3.043, 24.46], [1.407, 6.537, 24.46], [4.958, 6.542, 20.833], [9.1, 3.041, 24.4], [0.854, 6.788, 19.036], [3.801, 4.786, 22.459], [6.235, 2.99, 19.046], [1.083, 1.291, 22.65], [6.661, 6.542, 24.459], [7.344, 1.268, 18.809], [2.003, 3.981, 17.47], [5.599, 1.376, 14.774], [8.039, 2.41, 13.186], [0.677, 4.741, 16.57], [4.973, 8.718, 15.627], [6.509, 6.342, 16.98], [9.227, 5.096, 16.263], [7.826, -0.096, 14.227], [6.509, 3.371, 16.857], [10.067, 0.964, 16.44], [9.505, 9.726, 12.19], [8.538, 3.02, 11.675], [10.432, 3.839, 12.105], [7.333, 4.883, 16.471], [0.912, 4.734, 14.832], [10.209, 6.55, 20.756], [9.379, 5.711, 13.831], [0.721, -0.253, 16.968], [10.429, 2.767, 16.866], [3.705, 9.366, 14.401], [5.471, 9.814, 16.926], [7.261, 5.038, 14.696], [9.775, 8.063, 14.139], [3.819, 10.113, 11.821], [4.275, 2.291, 14.182], [8.42, 0.352, 16.546], [3.741, 3.279, 15.42], [2.097, 1.23, 18.812], [7.683, 4.778, 18.6]]}, "run_times": ["melt and quench of 2 cells with the learned potential PET-MAD, 64 runs (173 atoms): 2,351 to 5,609 s each on 4 vCPUs (AMD EPYC, Intel Xeon).", "r²SCAN relaxation, 127 runs (173 atoms): 161 to 933 s each on 16 vCPUs (AMD EPYC, Intel Xeon).", "HSE06 single point, 4 runs (173 atoms): 524 to 1,061 s each on 16 vCPUs (AMD EPYC, Intel Xeon)."]}